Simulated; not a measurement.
{"formula": "Sc2NbAlB8", "space_group": "P6/mmm", "property": "relaxed structure and formation energy", "method": {"name": "r²SCAN", "program": "dft", "known_error": "On alloys and other crystals with few anions or none in our tests, it missed measured formation enthalpies by 0.05 eV per atom and volumes by 1.5% on average. Its competing phases and elements may have used one too. Put on one zero, their energies agreed within 0.13 meV per atom in nine of ten, but about one magnetic run in fifty ended in another state."}, "notes": ["A learned potential took the relaxation's first steps, and DFT finished it. No distortion of lower symmetry was looked for, except any that an order of spins or orbitals brings, so the crystal may be unstable against one.", "The hull is built from a list of measured and predicted phases of these elements, in the same method. Most of those were relaxed by a learned potential and then loosely by DFT, which in a few left the potential's cell as it was.", "In our tests the cohesive energies of 22 transition metals missed by 0.4 eV per atom on average, and a compound carries its elements' errors in proportion.", "The states at the Fermi level are averaged over about 0.1 eV.", "A label such as B1 counts that element's sites, in the structure's order.", "Our list of phases has no other structure of this formula, so none was compared."], "values": {"formation_energy_eV_per_atom": -0.709, "energy_above_hull_meV_per_atom": 44, "cohesive_energy_eV_per_atom": 6.34, "band_gap_eV": 0.0, "states_at_fermi_level_per_eV_per_atom": 0.18, "unenhanced_sommerfeld_coefficient_mJ_per_K2_per_mol_of_atoms": 0.42, "density_g_per_cm3": 4.38, "volume_Å3_per_atom": 9.35, "magnetic_order": "none", "dimensions_of_bonding": 3, "is_polar": false, "nearest_neighbours_Å": {"B–B": 1.78, "Al–B": 2.39, "Nb–B": 2.46, "Sc–B": 2.48}, "neighbours": {"Sc": "12 B (6 at 2.48 and 6 at 2.55 Å), 6 Sc at 3.07 Å, 1 Al at 3.42 Å and 1 Nb at 3.43 Å", "Nb": "12 B at 2.46 Å, 6 Nb at 3.07 Å and 2 Sc at 3.43 Å", "Al": "12 B at 2.39 Å", "B1": "3 B at 1.78 Å, 3 Nb at 2.46 Å and 3 Sc at 2.48 Å", "B2": "3 B at 1.78 Å, 3 Al at 2.39 Å and 3 Sc at 2.55 Å"}, "shortest_distances_of_other_pairs_Å": {"Al–Al": 3.07}, "lowest_mixture_of_other_formulas": [{"formula": "ScNbB4", "space_group": "P6/mmm", "share_of_atoms": 0.5, "formation_energy_eV_per_atom": -0.97, "structure_is_from": "our own calculations"}, {"formula": "Sc2AlB6", "space_group": "Pbam", "share_of_atoms": 0.375, "formation_energy_eV_per_atom": -0.693, "structure_is_from": "OQMD"}, {"formula": "Al23B50", "space_group": "P-1", "share_of_atoms": 0.122, "formation_energy_eV_per_atom": -0.065, "structure_is_from": "the Materials Project"}, {"formula": "Al", "share_of_atoms": 0.003}], "energy_above_that_mixture_meV_per_atom": 44}, "structure": {"cell": {"a": 3.075, "c": 13.705}, "sites": [["Sc", "2e", 0, 0, 0.2506], ["Nb", "1a", 0, 0, 0], ["Al", "1b", 0, 0, 0.5], ["B", "4h", "1/3", "2/3", 0.124], ["B", "4h", "1/3", "2/3", 0.3837]], "relaxed_in": "r²SCAN", "before_relaxation": {"source": "a calculated one, made by putting other elements into a structure from the Materials Project or the Crystallography Open Database and relaxing it with the learned potential PET-OMat", "space_group": "P6/mmm", "cell": {"a": 3.087, "c": 13.666}, "sites": [["Sc", "2e", 0, 0, 0.2523], ["Nb", "1a", 0, 0, 0], ["Al", "1b", 0, 0, 0.5], ["B", "4h", "1/3", "2/3", 0.1241], ["B", "4h", "1/3", "2/3", 0.3832]]}}, "notes_on_the_results": {"notes": ["The formation energy is relative to hcp Sc (ferromagnetic in r²SCAN, unlike the real metal; the moments lower that metal by about 40 meV per Sc atom), bcc Nb, fcc Al and α-rhombohedral B.", "No lower state came from starting with parallel or opposed spins."]}, "run_times": {"relaxation_and_ground_state": ["r²SCAN single point, 6 runs (12 atoms): from 6 s (432 k-points, light settings) to 13 s (1,024 k-points) on 4 vCPUs (AMD EPYC), summing to 57 s.", "r²SCAN single point, 3 runs (24 atoms, spin-polarised, light settings): from 10 s to 15 s (both of those: 288 k-points) on 16 vCPUs (AMD EPYC), summing to 37 s.", "r²SCAN relaxation (12 atoms, 432 k-points, 6 steps): 8 s on 16 vCPUs (AMD EPYC).", "r²SCAN single point with band energies (12 atoms, 507 k-points, bands at 164 k-points): 6 s on 16 vCPUs (AMD EPYC).", "Together these used 17 vCPU-minutes."]}}